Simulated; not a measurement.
{"formula": "Cs2CoP4O12", "space_group": "P2_1/c", "property": "refractive index and optical absorption", "method": {"name": "r²SCAN+U by independent particles, moved to HSE06's gap, without excitons, local fields, phonons or spin–orbit coupling", "program": "dft", "known_error": "We have no test on magnets, and in our tests on 54 other crystals with direct gaps over 1.2 eV, it missed the refractive index measured below the gap by 3% on average."}, "notes": ["In a magnet one shift for all transitions is crude, and those within an ion's own shell, which colour many such crystals, are missing.", "The onsets share the error of HSE06's gap. In our tests on 44 magnetic insulators of 3d metals, HSE06 missed the measured gap, mostly an edge of absorption, by 0.7 eV on average, and was usually too wide.", "Coordinates of k are in the reciprocal axes of the conventional cell.", "The remaining notes are on the crystal's structure and ground state.", "In our tests on oxides, the gap in r²SCAN with a U missed measured ones by 0.5 eV on average, and was about as often too wide as too narrow.", "r²SCAN+U can choose the wrong magnetic order, or give one to a crystal that really has none."], "caution": "Some of these results are doubtful; see the notes after them.", "values": {"refractive_index_at_long_wavelengths": 1.56, "electronic_permittivity": 2.45, "refractive_index_at_589_nm": 1.58, "refractive_index_at_589_nm_by_polarisation": {"nearly perpendicular to the bc plane": 1.57, "along b": 1.58, "at 9° from c": 1.58}, "birefringence_at_long_wavelengths": 0.015, "birefringence_at_589_nm": 0.016, "abbe_number": 74, "onset_of_direct_absorption_at_1_per_μm_eV": 6.27, "onset_above_band_gap_eV": 1.21, "onset_of_direct_absorption_at_10_per_μm_eV": 8.11, "direct_absorption_at_589_nm_per_μm": 0, "efficiency_of_an_ideal_solar_cell_0.5_μm_thick_by_direct_absorption_percent": 0.0}, "structure": {"cell": {"a": 8.48, "b": 12.205, "c": 12.933, "beta": 111.06}, "sites": [["Cs", "4e", 0.0882, 0.1083, 0.3283], ["Cs", "4e", 0.2466, 0.0606, 0.0233], ["Co", "4e", 0.4579, 0.7312, 0.189], ["P", "4e", 0.1254, 0.7324, 0.9731], ["P", "4e", 0.1774, 0.1445, 0.692], ["P", "4e", 0.43, 0.7251, 0.9297], ["P", "4e", 0.4764, 0.0426, 0.6835], ["O", "4e", 0.0319, 0.1487, 0.569], ["O", "4e", 0.0727, 0.6565, 0.4271], ["O", "4e", 0.1016, 0.1129, 0.7741], ["O", "4e", 0.202, 0.7154, 0.0953], ["O", "4e", 0.2469, 0.677, 0.9152], ["O", "4e", 0.2801, 0.0418, 0.6682], ["O", "4e", 0.2828, 0.2458, 0.7084], ["O", "4e", 0.4188, 0.6996, 0.3367], ["O", "4e", 0.4224, 0.6011, 0.7123], ["O", "4e", 0.4748, 0.0711, 0.3319], ["O", "4e", 0.4727, 0.114, 0.5777], ["O", "4e", 0.4879, 0.2302, 0.9559]], "relaxed_in": "r²SCAN+U (U = 2.3 eV on Co)", "starting_structure": "a calculated one from the Materials Project"}, "ground_state": {"method": "r²SCAN+U", "program": "dft", "energy_above_hull_meV_per_atom": 0, "magnetic_order": "antiferromagnetic"}, "notes_on_the_results": {"notes": ["Every transition is moved up by 1.08 eV, which makes the least direct gap 5.07 eV, as in HSE06. That is also its band gap, to within 0.02 eV.", "The transition across r²SCAN+U's least direct gap, at the zone-boundary point k = (0, 0.5, 0), is forbidden or nearly so: its Kane energy 2|p|²/m is under 0.01 eV. No transition at that point up to 3.0 eV higher has a mean Kane energy of 1 eV.", "Direct absorption that is under 1 per μm, but can still matter in a thick piece, begins at the least direct gap of 5.07 eV.", "Some polarisation reaches 1 per μm at 5.81 eV, but from 5.85 to 6.26 eV none does, and only at 6.83 eV do they all. The first polarisation lies along b and the last perpendicular to the bc plane, 90° apart. In between, the strongest absorption falls back to 0.00 per μm, at 5.94 eV.", "A weaker band lies below the main absorption, and the onset at 1 per μm may be either's."]}, "run_times": {"this_property": ["HSE06 single point with band energies (76 atoms, 4 k-points, bands at 7 k-points, spin-polarised): 6.1 min on 32 vCPUs (Intel Xeon).", "r²SCAN+U single point with independent-particle optics (76 atoms, 45 k-points, 526 bands, k·p interpolation between the k-points, spin-polarised): 16 min on 16 vCPUs (Intel Xeon).", "r²SCAN+U single point with independent-particle optics (76 atoms, 45 k-points, 1 k-point for the optics, 159 empty bands, spin-polarised): 23 min on 16 vCPUs (Intel Xeon).", "Together these used 14 vCPU-hours."]}}